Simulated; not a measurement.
{"series": "Ions by the loss of CO from MF(CO)3, in the gas", "what_changes": "the central atom, M", "about": "These values are gathered from the members' own records, and the series may have further members that aren't given here. A pair of members is compared in the methods that have both. The methods disagree on it if two put it in opposite orders, each by more than any stated margin, and it's otherwise too close to tell if one is within that margin. Signs are counted likewise. A percentage is null where the mean size is within the margin. Agreement between methods doesn't show that they're right.", "quantities": [{"quantity": "the threshold at 0 K of dissociative ionisation, in eV", "methods_and_checks": ["A threshold is the least energy that an electron has to bring for the parts at rest, with no barrier or resonance calculated, and a negative one means that the step gives out energy. Single points in PySCF, in a triple-zeta basis with diffuse functions (quadruple zeta for CCSD(T)), on ωB97X-D3(BJ) structures, with a shared spin–orbit shift and, unless the value is vertical, zero-point energy. A member may never have been made. Each ion has the lowest form that any start reached. Other isomers weren't searched for, and may lie lower. The check that follows covers only the members that are marked as within it. On 16 measured thresholds of dissociative ionisation (of halomethanes, three hydrides and three carbonyls), ωB97M-V is off by a mean of 0.25 eV (2.1%), which passes the limit of 3% that was set beforehand, as do its trends."], "members": [{"member": "e⁻ + FeF(CO)3 → FeF(CO)2⁺ + CO + 2 e⁻", "note": "The methods disagree on the spin of FeF(CO)3: the doublet is lower in r²SCAN-D4, by up to 0.13 eV. The relaxed FeF(CO)3 is taken as the quartet in every method. CCSD(T) is unsure, since its triples move it by 0.76 eV for this value. Its own record has more doubts.", "ωB97M-V": 8.18, "PBE0-D3(BJ)": 8.56, "r²SCAN-D4": 9.29, "B2GP-PLYP-D3(BJ)": 8.41, "CCSD(T)": 8.39}, {"member": "e⁻ + RuF(CO)3 → RuF(CO)2⁺ + CO + 2 e⁻", "note": "The triplet of RuF(CO)2⁺ lies too close to its singlet to be sure of its spin.", "ωB97M-V": 10.01, "PBE0-D3(BJ)": 10.36, "r²SCAN-D4": 10.45, "B2GP-PLYP-D3(BJ)": 10.47, "CCSD(T)": 10.25}, {"member": "e⁻ + CoF(CO)3 → CoF(CO)2⁺ + CO + 2 e⁻", "note": "The methods disagree on the spin of CoF(CO)3: the singlet is lower in B2GP-PLYP-D3(BJ), by up to 0.28 eV. The relaxed CoF(CO)3 is taken as the triplet in every method. ωB97M-V is 0.43 eV from CCSD(T) for this value, so the main value is unsure. Its own record has more doubts.", "ωB97M-V": 9.07, "PBE0-D3(BJ)": 9.46, "r²SCAN-D4": 10.23, "B2GP-PLYP-D3(BJ)": 9.6, "CCSD(T)": 9.5}, {"member": "e⁻ + RhF(CO)3 → RhF(CO)2⁺ + CO + 2 e⁻", "ωB97M-V": 10.45, "PBE0-D3(BJ)": 10.73, "r²SCAN-D4": 10.91, "B2GP-PLYP-D3(BJ)": 11.03, "CCSD(T)": 10.8}, {"member": "e⁻ + IrF(CO)3 → IrF(CO)2⁺ + CO + 2 e⁻", "ωB97M-V": 10.8, "PBE0-D3(BJ)": 11.09, "r²SCAN-D4": 11.2, "B2GP-PLYP-D3(BJ)": 11.3, "CCSD(T)": 11.05}], "agreement": {"margin": 0.05, "all methods": {"on_each_member's_sign": {"agree": 5, "disagree": 0}, "on_each_pair's_order": {"agree": 10, "disagree": 0}}, "PBE0-D3(BJ) against ωB97M-V": {"on_each_member's_sign": {"agree": 5, "disagree": 0}, "on_each_pair's_order": {"agree": 10, "disagree": 0}, "mean_difference": 0.338, "mean_absolute_difference_as_percent_of_the_mean_size": 3.5, "mean_absolute_difference_in_changes_between_members_as_percent_of_their_mean_size": 4.7}, "r²SCAN-D4 against ωB97M-V": {"on_each_member's_sign": {"agree": 5, "disagree": 0}, "on_each_pair's_order": {"agree": 10, "disagree": 0}, "mean_difference": 0.714, "mean_absolute_difference_as_percent_of_the_mean_size": 7.4, "mean_absolute_difference_in_changes_between_members_as_percent_of_their_mean_size": 33.1}, "B2GP-PLYP-D3(BJ) against ωB97M-V": {"on_each_member's_sign": {"agree": 5, "disagree": 0}, "on_each_pair's_order": {"agree": 10, "disagree": 0}, "mean_difference": 0.46, "mean_absolute_difference_as_percent_of_the_mean_size": 4.7, "mean_absolute_difference_in_changes_between_members_as_percent_of_their_mean_size": 11.6}, "CCSD(T) against ωB97M-V": {"on_each_member's_sign": {"agree": 5, "disagree": 0}, "on_each_pair's_order": {"agree": 10, "disagree": 0}, "mean_difference": 0.296, "mean_absolute_difference_as_percent_of_the_mean_size": 3.1, "mean_absolute_difference_in_changes_between_members_as_percent_of_their_mean_size": 8.3}}}, {"quantity": "the threshold at 0 K of dissociative attachment, with the electron on what remains, in eV", "methods_and_checks": ["A threshold is the least energy that an electron has to bring for the parts at rest, with no barrier or resonance calculated, and a negative one means that the step gives out energy. Single points in PySCF, in a triple-zeta basis with diffuse functions (quadruple zeta for CCSD(T)), on ωB97X-D3(BJ) structures, with a shared spin–orbit shift and, unless the value is vertical, zero-point energy. A member may never have been made. Each ion has the lowest form that any start reached. Other isomers weren't searched for, and may lie lower. Thresholds of attachment aren't checked against measurements."], "members": [{"member": "e⁻ + FeF(CO)3 → FeF(CO)2⁻ + CO", "note": "The methods disagree on the spin of FeF(CO)3: the doublet is lower in r²SCAN-D4, by up to 0.13 eV. The relaxed FeF(CO)3 is taken as the quartet in every method. In the reference determinant of B2GP-PLYP-D3(BJ), FeF(CO)3 is a mixture of spins (⟨S²⟩ is 4.19, against 3.75 for a pure quartet), which makes B2GP-PLYP-D3(BJ) less sure. Its own record has more doubts.", "ωB97M-V": -0.93, "PBE0-D3(BJ)": -1.03, "r²SCAN-D4": -1.2, "B2GP-PLYP-D3(BJ)": -0.69, "CCSD(T)": -1.1}, {"member": "e⁻ + RuF(CO)3 → RuF(CO)2⁻ + CO", "note": "ωB97M-V is 0.42 eV from CCSD(T) for this value, so the main value is unsure.", "ωB97M-V": -1.32, "PBE0-D3(BJ)": -1.32, "r²SCAN-D4": -1.38, "B2GP-PLYP-D3(BJ)": -1.9, "CCSD(T)": -1.74}, {"member": "e⁻ + CoF(CO)3 → CoF(CO)2⁻ + CO", "note": "The methods disagree on the spin of CoF(CO)3: the singlet is lower in B2GP-PLYP-D3(BJ), by up to 0.28 eV. The relaxed CoF(CO)3 is taken as the triplet in every method. In the reference determinant of B2GP-PLYP-D3(BJ), CoF(CO)3 is a mixture of spins (⟨S²⟩ is 2.27, against 2.00 for a pure triplet), which makes B2GP-PLYP-D3(BJ) less sure. Its own record has more doubts.", "ωB97M-V": -0.62, "PBE0-D3(BJ)": -0.69, "r²SCAN-D4": -0.89, "B2GP-PLYP-D3(BJ)": -0.59, "CCSD(T)": -0.9}, {"member": "e⁻ + RhF(CO)3 → RhF(CO)2⁻ + CO", "ωB97M-V": -0.67, "PBE0-D3(BJ)": -0.69, "r²SCAN-D4": -0.78, "B2GP-PLYP-D3(BJ)": -0.93, "CCSD(T)": -0.79}, {"member": "e⁻ + IrF(CO)3 → IrF(CO)2⁻ + CO", "ωB97M-V": -0.39, "PBE0-D3(BJ)": -0.37, "r²SCAN-D4": -0.45, "B2GP-PLYP-D3(BJ)": -0.52, "CCSD(T)": -0.52}], "agreement": {"margin": 0.05, "all methods": {"on_each_member's_sign": {"agree": 5, "disagree": 0}, "on_each_pair's_order": {"agree": 8, "disagree": 2}}, "PBE0-D3(BJ) against ωB97M-V": {"on_each_member's_sign": {"agree": 5, "disagree": 0}, "on_each_pair's_order": {"agree": 9, "disagree": 0, "too_close_to_tell": 1}, "mean_difference": -0.034, "mean_absolute_difference_as_percent_of_the_mean_size": 5.3, "mean_absolute_difference_in_changes_between_members_as_percent_of_their_mean_size": 14.3}, "r²SCAN-D4 against ωB97M-V": {"on_each_member's_sign": {"agree": 5, "disagree": 0}, "on_each_pair's_order": {"agree": 9, "disagree": 0, "too_close_to_tell": 1}, "mean_difference": -0.154, "mean_absolute_difference_as_percent_of_the_mean_size": 19.6, "mean_absolute_difference_in_changes_between_members_as_percent_of_their_mean_size": 29.0}, "B2GP-PLYP-D3(BJ) against ωB97M-V": {"on_each_member's_sign": {"agree": 5, "disagree": 0}, "on_each_pair's_order": {"agree": 8, "disagree": 1, "too_close_to_tell": 1}, "mean_difference": -0.14, "mean_absolute_difference_as_percent_of_the_mean_size": 31.6, "mean_absolute_difference_in_changes_between_members_as_percent_of_their_mean_size": 88.9}, "CCSD(T) against ωB97M-V": {"on_each_member's_sign": {"agree": 5, "disagree": 0}, "on_each_pair's_order": {"agree": 9, "disagree": 0, "too_close_to_tell": 1}, "mean_difference": -0.224, "mean_absolute_difference_as_percent_of_the_mean_size": 28.5, "mean_absolute_difference_in_changes_between_members_as_percent_of_their_mean_size": 34.6}}}]}